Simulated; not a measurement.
{"formula": "Rb2KNpCl6", "space_group": "P2_1/c", "property": "magnetic ground state among collinear orders", "method": {"name": "r²SCAN+U (U = 1 eV on Np)", "program": "dft", "known_error": "Our tests don't give its error for the magnetic order of a compound of Np or Pu, and it can choose the wrong order, or give one to a crystal that really has none."}, "notes": ["The moments are spins alone, and a site's is that within a sphere whose radius is about 0.4 of its atom's shortest bond.", "The values with spin–orbit coupling rest on a further run, with no atom moved and the spins started along c. All the others leave it out. A small change in an actinide's spin doesn't show that the coupling matters little.", "The moments on neptunium are the spins alone, without the orbital moment, which opposes the spin and is usually as large or larger. The real moments on neptunium, and their order, may be quite different, or they may vanish.", "This is the lowest state found from six collinear starts.", "With spin–orbit coupling a gap in r²SCAN+U is usually too narrow, so it needn't be nearer the real one than the gap without."], "caution": "Some of these results are doubtful; see the notes after them.", "structure": {"cell": {"a": 7.634, "b": 8.166, "c": 13.452, "beta": 125.23}, "sites": [["Rb", "4e", 0.2762, 0.0733, 0.7498], ["K", "2a", 0, 0, 0], ["Np", "2d", 0.5, 0, 0.5], ["Cl", "4e", 0.149, 0.0463, 0.2645], ["Cl", "4e", 0.2671, 0.6853, 0.0565], ["Cl", "4e", 0.3854, 0.2162, 0.0612]], "relaxed_in": "r²SCAN+U (U = 1 eV on Np)", "starting_structure": "a calculated one from the Alexandria database"}, "values": {"magnetic_order": "ferromagnetic", "kind_of_order_is_decided_in_this_method": false, "net_moment_μB_per_formula_unit": 4.0, "magnetisation_T": 0.14, "site_moments_μB": {"Np": 3.7}, "with_spin_orbit": {"sizes_of_spin_moments_μB": {"Np": 3.58}, "net_spin_moment_μB_per_formula_unit": 3.88}, "without_it_on_the_same_k_points": {"sizes_of_spin_moments_μB": {"Np": 3.7}, "net_spin_moment_μB_per_formula_unit": 4.0}}, "ground_state": {"method": "r²SCAN+U", "program": "dft", "energy_above_hull_meV_per_atom": 21}, "notes_on_the_results": {"notes": ["The magnetic order is undecided, since the lowest states are too close to rank with confidence. One of them has opposed spins and no net moment, and the values are for another. The spins lie 7.6 Å or more apart and hardly couple, so they would be paramagnetic at all but the lowest temperatures.", "The electrons with a U may settle in several states, and this is the lowest that a search found in this cell."]}}